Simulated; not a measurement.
{"formula": "Sr2Cu4AgAs3", "space_group": "P-4m2", "property": "optical response and colour of a metal", "method": {"name": "r²SCAN", "program": "dft", "known_error": "In our tests on 21 metals, its reflectance near 633 nm missed the measured one by 4 percentage points in the median, but by 19 to 28 in copper, TiN and AuAl₂, and in an earlier test by 38 in VN."}, "notes": ["The spectrum is that of independent particles, without local fields or spin–orbit coupling. The free electrons' damping isn't calculated, but taken as 0.1 eV. The transitions between bands are smeared by 0.1 eV, and their lifetimes, which would smooth peaks and dips, are left out.", "A reflectance is a flat surface's at normal incidence, and the colour is that of its mirror reflection in daylight. They and ε are means over polarisations. The film is free-standing and has that mean ε, and the sunlight is AM1.5G. The sphere is far smaller than the wavelength, and a value for a range is a mean over photon energy. The dip is the lowest clear local minimum from 390 to 750 nm, and its place is only rough.", "r²SCAN puts the filled d bands of Cu too high, so any transitions from them begin too low, in a true metal by some tenths of an eV.", "The lowest plasmon is taken as the first energy at which ε₁ rises through zero with an ε₂ under 2, or under 5 if that zero is sharp. The strongest peak of energy loss can lie far higher. Over 8 eV ε₁ often grazes zero, so the plasmon can be many eV wide, and another zero could have counted. Its energy hasn't been tested against measurement."], "structure": {"cell": {"a": 4.293, "c": 10.169}, "sites": [["Sr", "2g", 0, 0.5, 0.2412], ["Cu", "1a", 0, 0, 0], ["Cu", "1b", 0.5, 0.5, 0], ["Cu", "2g", 0, 0.5, 0.6327], ["Ag", "1c", 0.5, 0.5, 0.5], ["As", "1d", 0, 0, 0.5], ["As", "2g", 0, 0.5, 0.8687]], "relaxed_in": "r²SCAN", "starting_structure": "a calculated one from the Alexandria database"}, "values": {"unscreened_plasma_energy_of_free_electrons_eV": 3.27, "least_unscreened_plasma_energy_over_polarisations_eV": 1.68, "polarisation_of_plasmon_and_onset": "across c", "lowest_plasmon_eV": 13.68, "interband_onset_eV": null, "reflectance_percent": {"450 nm": 40, "550 nm": 41, "633 nm": 48, "650 nm": 46}, "permittivity_at_633_nm": {"ε1": 6.0, "ε2": 17}, "dip_in_reflectance": {"wavelength_nm": 520, "reflectance_percent": 35}, "interband_ε2": {"0.5 eV": 14, "0.75 eV": 15, "1 eV": 11, "1.25 eV": 15, "1.5 eV": 15, "2 eV": 18, "3 eV": 14, "5 eV": 7.3}, "colour_CIELAB": {"L*": 71, "a*": 9, "b*": 3, "C*": 9}, "sunlight_absorbed_by_an_opaque_piece_percent": 55, "daylight_through_a_10_nm_film_percent": 36, "width_of_hyperbolic_range_eV": 0.17, "absorption_of_a_small_sphere_in_water_um2_per_um3": {"400 to 700 nm": 15, "700 to 1350 nm": 7.2}, "mean_interband_ε2_from_800_to_2500_nm": 14}, "ground_state": {"method": "r²SCAN", "program": "dft", "energy_above_hull_meV_per_atom": 56, "magnetic_order": "none"}, "notes_on_the_results": {"notes": ["The free electrons' plasma energy is 3.27 eV (3.8 across c and 1.7 along c). The plasmon is given for light polarised across c, where the crystal conducts best. That polarisation's ε₁ first rises through zero at 1.12 eV, but with an ε₂ of 8.0 that is too damped to count as a plasmon. The lowest zero that is sharp, or has little loss, is the plasmon at 13.68 eV.", "Up to 8 eV, the mean ε₂ of the transitions between bands has local peaks of 16 at 1.4 eV, 17 at 2.0 eV and 14 at 3.0 eV. For light polarised across c, the ε₂ of the transitions between bands is already over 1 at 0.3 eV, the lowest energy that is looked at, so no onset is given. A clear window, in which it stays under 1 just above the plasmon, is looked for only where the plasmon lies under 5 eV.", "At 633 nm, depending on the polarisation, it reflects 45% across c and 54% along c, a contrast of 9 points.", "Between 0.5 and 5 eV, a small sphere of it in water absorbs with its most prominent peak at 2.28 eV, where its cross-section for each volume is 19 μm² per μm³ and ε is −1.3 + 8.7i for the polarisation that absorbs most. By 5 eV that cross-section has risen further, to 64. The sphere's plasmon needs ε₁ near −3.5 and a small ε₂.", "From 0.46 eV to 0.63 eV the crystal is hyperbolic: ε₁ is negative for one polarisation and positive for another, and in both larger in size than ε₂. The loss matters least at 0.52 eV, where ε is −36 + 24i across c and 19 + 16i along c. Its lower end is set by the positive ε₁, and just beyond it ε is 14 + 15i along c. Its upper end is set by the positive ε₁, and just beyond it ε is 19 + 20i along c."]}, "run_times": {"this_property": ["r²SCAN single point with independent-particle optics (10 atoms, 294 k-points, 147-point k-mesh for the optics, 146 bands, k·p interpolation between the k-points): 75 s on 4 vCPUs (AMD EPYC)."]}}